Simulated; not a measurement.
{"formula": "V3(PO4)2", "space_group": "P2_1/c", "property": "electric field gradients and quadrupole couplings", "method": {"name": "r²SCAN+U (U = 1 eV on V)", "program": "dft", "known_error": "In our tests on 74 crystals, none a known magnet or with a U, 83 quadrupole couplings lay typically 10% from the measured ones, but small ones can be far off, and in four salts with nearly degenerate d orbitals Fe's Mössbauer splittings were mostly 1.6 to 3 times too large."}, "notes": ["The gradients are for atoms at rest. Vzz is the tensor's principal value of largest size. A coupling is the size of eQVzz/h, for the isotope's tabulated quadrupole moment Q (Stone, IAEA, INDC(NDS)-0833, 2021). A site's number counts its element's sites in the structure's order.", "The gradients are those of the magnetic state, whose order, uneven filling of the orbitals or slight distortion can give a site a gradient or an asymmetry that the structure's symmetry forbids. Where it makes a site's atoms differ, the largest is given. An NQR line leaves out the hyperfine field of that order, which would split it.", "The remaining notes are on the crystal's structure and ground state.", "In our tests on oxides, the gap in r²SCAN with a U missed measured ones by 0.5 eV on average, and was about as often too wide as too narrow.", "r²SCAN+U can choose the wrong magnetic order, or give one to a crystal that really has none."], "caution": "Some of these results are doubtful; see the notes after them.", "values": {"sites": {"V1": {"Vzz_1e21_V_per_m2": 0.81, "asymmetry": 0.88, "Vzz_axis": "towards a neighbouring O", "isotope": "51V", "quadrupole_coupling_size_MHz": 1.01, "highest_NQR_line_MHz": 0.199}, "V2": {"Vzz_1e21_V_per_m2": -4.54, "asymmetry": 0.81, "Vzz_axis": "towards a neighbouring O", "isotope": "51V", "quadrupole_coupling_size_MHz": 5.71, "highest_NQR_line_MHz": 1.14}, "P": {"Vzz_1e21_V_per_m2": -1.47, "asymmetry": 0.76}, "O1": {"Vzz_1e21_V_per_m2": 8.99, "asymmetry": 0.63, "isotope": "17O", "quadrupole_coupling_size_MHz": 5.57, "highest_NQR_line_MHz": 1.57}, "O2": {"Vzz_1e21_V_per_m2": 8.23, "asymmetry": 0.44, "isotope": "17O", "quadrupole_coupling_size_MHz": 5.09, "highest_NQR_line_MHz": 1.48}, "O3": {"Vzz_1e21_V_per_m2": 8.84, "asymmetry": 0.37, "isotope": "17O", "quadrupole_coupling_size_MHz": 5.47, "highest_NQR_line_MHz": 1.6}, "O4": {"Vzz_1e21_V_per_m2": 9.05, "asymmetry": 0.53, "isotope": "17O", "quadrupole_coupling_size_MHz": 5.6, "highest_NQR_line_MHz": 1.6}}}, "structure": {"cell": {"a": 5.327, "b": 8.265, "c": 9.184, "beta": 124.16}, "sites": [["V", "2a", 0, 0, 0], ["V", "4e", 0.0019, 0.1433, 0.6118], ["P", "4e", 0.348, 0.6994, 0.3092], ["O", "4e", 0.2018, 0.5831, 0.1515], ["O", "4e", 0.2069, 0.629, 0.7484], ["O", "4e", 0.2652, 0.6469, 0.4389], ["O", "4e", 0.3085, 0.2036, 0.1012]], "relaxed_in": "r²SCAN+U (U = 1 eV on V)", "starting_structure": "a calculated one from the Materials Project"}, "ground_state": {"method": "r²SCAN+U", "program": "dft", "energy_above_hull_meV_per_atom": 81, "magnetic_order": "antiferromagnetic"}, "notes_on_the_results": {"notes": ["By Löwdin's projections, V1's d orbitals hold 3.51 electrons, and dxy + dx²−y² − (dxz + dyz)/2 − dz² is +0.01, with z along the axis of Vzz; V2's d orbitals hold 3.52 electrons, and dxy + dx²−y² − (dxz + dyz)/2 − dz² is −0.10, with z along the axis of Vzz. These counts move charge from anions to cations, so they compare only between sites with like neighbours, and to about 0.03 electron. A positive imbalance makes Vzz more positive, but uneven p orbitals, which aren't counted, often outweigh it.", "Where the asymmetry is near 1, Vzz's sign and axis say little.", "The remaining notes are on the crystal's structure and ground state.", "Another structure of this formula, one from the Materials Project in space group P2_1/c too but with its atoms arranged differently, lies 57 meV per atom below the crystal."]}, "run_times": {"this_property": ["r²SCAN+U single point with electric field gradients (52 atoms, 60 k-points, spin-polarised): 3.6 min on 16 vCPUs (AMD EPYC).", "r²SCAN+U single point (52 atoms, 60 k-points, spin-polarised): 5.9 min on 16 vCPUs (AMD EPYC).", "Together these used 2.5 vCPU-hours."]}}